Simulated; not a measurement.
{"formula": "C8H20AgBiI5N", "space_group": "P-1", "property": "spin–orbit splittings at the band edges", "method": {"name": "r²SCAN with spin–orbit coupling", "program": "dft", "known_error": "In our tests on 11 semiconductors with no atom heavier than tellurium, r²SCAN's split-off energies were typically 5% under the measured ones (in Carrier and Wei, arXiv:cond-mat/0403409), while its gaps are usually too narrow, and its spin splittings have had only one test against measurement (Sakano et al., arXiv:1205.3005)."}, "notes": ["The bands, and so the gap, were made self-consistent with spin–orbit coupling, with no atom moved.", "The crystal has an inversion, which with time reversal keeps every level twofold, so no band's spins are split.", "Coordinates of k are in the reciprocal axes of the conventional cell.", "The remaining notes are on the crystal's structure and ground state.", "r²SCAN+rVV10 puts Cu's and Ag's filled d levels too high, so such a compound's gap is typically 0.6 to 1.1 eV too narrow, and can close.", "With spin–orbit coupling a gap in r²SCAN+rVV10 is usually too narrow, so it needn't be nearer the real one than the gap without."], "caution": "The crystal's structure or ground state is in some doubt; see the notes after the results.", "structure": {"cell": {"a": 8.757, "b": 10.457, "c": 11.288, "alpha": 91.37, "beta": 100.07, "gamma": 97.7}, "sites": [["Ag", "2i", 0.1626, 0.0615, 0.0572], ["Bi", "2i", 0.37, 0.8732, 0.8192], ["C", "2i", 0.0282, 0.737, 0.309], ["C", "2i", 0.0998, 0.6275, 0.3718], ["C", "2i", 0.1422, 0.521, 0.1854], ["C", "2i", 0.1566, 0.3477, 0.3923], ["C", "2i", 0.2459, 0.4592, 0.1138], ["C", "2i", 0.2782, 0.4635, 0.3867], ["C", "2i", 0.3577, 0.6728, 0.3028], ["C", "2i", 0.4375, 0.7441, 0.4198], ["N", "2i", 0.2195, 0.5713, 0.3116], ["H", "2i", 0.0083, 0.5472, 0.3763], ["H", "2i", 0.047, 0.2274, 0.6339], ["H", "2i", 0.0457, 0.2935, 0.7778], ["H", "2i", 0.0388, 0.4541, 0.1951], ["H", "2i", 0.056, 0.3717, 0.4284], ["H", "2i", 0.1141, 0.2959, 0.3053], ["H", "2i", 0.1031, 0.6046, 0.1401], ["H", "2i", 0.1147, 0.8187, 0.2972], ["H", "2i", 0.1594, 0.6579, 0.4633], ["H", "2i", 0.1762, 0.4291, 0.0252], ["H", "2i", 0.2117, 0.28, 0.4522], ["H", "2i", 0.2864, 0.373, 0.1537], ["H", "2i", 0.3138, 0.7397, 0.2366], ["H", "2i", 0.3237, 0.5075, 0.4767], ["H", "2i", 0.3469, 0.5257, 0.0987], ["H", "2i", 0.3758, 0.4356, 0.3485], ["H", "2i", 0.3627, 0.8033, 0.4577], ["H", "2i", 0.4398, 0.6216, 0.2649], ["H", "2i", 0.4827, 0.6803, 0.4883], ["H", "2i", 0.4629, 0.1901, 0.5994], ["I", "2i", 0.0943, 0.7989, 0.9662], ["I", "2i", 0.1616, 0.9453, 0.6103], ["I", "2i", 0.3186, 0.5907, 0.7462], ["I", "2i", 0.3419, 0.0684, 0.2922], ["I", "2i", 0.3941, 0.1716, 0.9208]], "relaxed_in": "r²SCAN+rVV10", "starting_structure": "a measured one from the Crystallography Open Database"}, "values": {"r²SCAN_gap_without_the_coupling_eV": 2.97, "r²SCAN_gap_with_the_coupling_eV": 2.01, "valence_top_at": "near k = (0.08, 0.4, 0.08)", "conduction_bottom_at": "near k = (0, 0.42, −0.5)", "valence_spin_splitting_meV": 0, "valence_spin_splitting_coefficient_α_eV_Å": 0, "conduction_spin_splitting_meV": 0, "conduction_spin_splitting_coefficient_α_eV_Å": 0}, "ground_state": {"method": "r²SCAN+rVV10", "program": "dft", "energy_above_hull_meV_per_atom": 53, "magnetic_order": "none"}, "notes_on_the_results": {"notes": ["Without the coupling, neither edge is a threefold level that lies clear of the other bands, so no split-off energy is given.", "The remaining notes are on the crystal's structure and ground state.", "The ground state's band edges weren't searched for again with spin–orbit coupling, so its gap with that may be too wide."]}, "run_times": {"this_property": ["r²SCAN single point, 2 runs (72 atoms): 16 s (12 k-points) and 22 s (48 k-points) on 16 vCPUs (AMD EPYC).", "r²SCAN single point with band energies, 3 runs (72 atoms, 12 k-points): from 27 s (bands at 30 k-points) to 78 s (bands at 76 k-points) on 16 vCPUs (AMD EPYC), summing to 2.3 min.", "r²SCAN+SOC single point with band energies (72 atoms, 12 k-points, with a search for the band edges over many further k-points): 69 s on 16 vCPUs (AMD EPYC).", "Together these used 66 vCPU-minutes."]}}